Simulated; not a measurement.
{"formula": "LiV3O8", "space_group": "P2_1/m", "property": "the electronic and static permittivities, Born charges and optical vibrations at Γ", "method": {"name": "the dielectric response, starting from the crystal as relaxed in r²SCAN0", "program": "our DFT code", "run_in": "r²SCAN0", "as_run": ["Our DFT code calculated the response to a field and the vibrations at Γ by perturbation theory in r²SCAN0, for the relaxed crystal. The force constants come from a coarser k-mesh than usual, and are corrected by the change that r²SCAN shows between the two."], "by_quantity": ["birefringence: r²SCAN0, of the electrons alone, at long wavelengths; in size", "refractive index: r²SCAN0, of the electrons alone, at long wavelengths"], "in_general": "Perturbation theory gives the electronic permittivity and, except in most magnets, the Born charges. Where it can't take the ground state's functional, another stands in. Harmonic vibrations give the ions' part. Against measurements, r²SCAN's electronic permittivity was typically 5% off (HSE06's 2%), at worst 31% high or 66% low, and the top frequency 3%. Across 120 crystals, r²SCAN's static permittivity was typically 4% off below 20, and 21% above. Our DFT code gives the electrons' response and force constants. A repeat uses VASP. Our own scripts take slopes where runs give only forces or Berry phases, impose symmetry and sum rules, find the modes, and apply Gonze and Lee's formulas.", "caveats": ["Those differ slightly, which adds to the error of any difference between the runs, and can by itself fail a check."]}, "notes": ["Our DFT code calculated the response to a field and the vibrations at Γ by perturbation theory in r²SCAN0, for the relaxed crystal. The force constants come from a coarser k-mesh than usual, and are corrected by the change that r²SCAN shows between the two."], "caution": "Some of these results are doubtful; see the notes after them.", "values": {"electronic_permittivity": 4.36, "static_permittivity": null, "refractive_index": 2.088, "birefringence": 0.398, "lowest_optical_vibration_at_Γ_in_cm⁻¹": -23, "highest_vibration_at_Γ_without_the_longitudinal_shift_in_cm⁻¹": 1139, "highest_vibration_at_Γ_with_the_longitudinal_shift_in_cm⁻¹": 1140}, "structure": {"cell": {"a": 6.644, "b": 3.526, "c": 11.661, "beta": 104.97}, "sites": [["Li", "2e", 0.1818, 0.25, 0.1817], ["V", "2e", 0.6961, 0.25, 0.0375], ["V", "2e", 0.731, 0.25, 0.3079], ["V", "2e", 0.8704, 0.25, 0.5816], ["O", "2e", 0.0525, 0.25, 0.4275], ["O", "2e", 0.1806, 0.25, 0.6758], ["O", "2e", 0.3927, 0.25, 0.9601], ["O", "2e", 0.5061, 0.25, 0.2219], ["O", "2e", 0.6718, 0.25, 0.4508], ["O", "2e", 0.7638, 0.25, 0.6873], ["O", "2e", 0.8208, 0.25, 0.9385], ["O", "2e", 0.8719, 0.25, 0.1723]], "relaxed_in": "r²SCAN0", "starting_structure": "a calculated one from the Materials Project"}, "notes_on_the_results": {"notes": ["Electronic permittivity ε∞, with the ions held: 4.96 along b, and from 3.35 to 4.77 in the plane of a and c, with a mean of 4.36. Well below the gap and above the vibrations, the mean gives a refractive index of 2.088, and the birefringence is 0.398.", "Born charges in e, as means over directions, with their range over an element's sites: Li +1.45, V +4.86 to +5.63, O −2.78 to −1.46.", "The static permittivity is too unsure to count as a result. A polar vibration, at 19i cm⁻¹, is too near zero to tell whether the crystal would distort, since for such a vibration a real frequency under 48 cm⁻¹ can't be told from an imaginary one. From the electrons and the real vibrations alone, the static permittivity would be 43.0 along b, and from 6.80 to 32.5 in the plane of a and c, with a mean of 27.4.", "Optical vibrations at Γ, without the longitudinal shift, run from 23i to 1139 cm⁻¹, and number 69. Other imaginary ones lie at 19i cm⁻¹. The lowest one's kinetic energy is 97% Li, and the highest one's 73% O and 26% V. With the field that a long polar wave brings, the highest frequency in any direction is 1140 cm⁻¹."], "on_the_method": {"caveats": ["Other imaginary ones lie at 19i cm⁻¹.", "The static permittivity is too unsure to count as a result. A polar vibration, at 19i cm⁻¹, is too near zero to tell whether the crystal would distort, since for such a vibration a real frequency under 48 cm⁻¹ can't be told from an imaginary one."]}}, "run_times": {"this_calculation": ["Our DFT code, r²SCAN0 DFPT Γ-point phonons with their ground state (24 atoms, 18 k-points): 39 min on 16 vCPUs (AMD EPYC).", "Our DFT code, r²SCAN DFPT Γ-point phonons with their ground state (24 atoms, 18 k-points): 6.2 min on 16 vCPUs (AMD EPYC).", "Our DFT code, r²SCAN DFPT Γ-point phonons with their ground state (24 atoms, 60 k-points): 2.3 min on 16 vCPUs (Intel Xeon).", "Our DFT code, r²SCAN0 single point (24 atoms, 18 k-points): 18 s on 16 vCPUs (Intel Xeon).", "Our DFT code, r²SCAN0 DFPT permittivity and Born charges with their ground state (24 atoms, 18 k-points): 8.3 min on 16 vCPUs (AMD EPYC).", "Together these used 15 vCPU-hours."]}}